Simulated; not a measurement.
{"formula": "HgB4O6F2", "space_group": "P-1", "property": "spin–orbit splittings at the band edges", "method": {"name": "r²SCAN with spin–orbit coupling", "program": "dft", "known_error": "In our tests on 11 semiconductors with no atom heavier than tellurium, r²SCAN's split-off energies were typically 5% under the measured ones (in Carrier and Wei, arXiv:cond-mat/0403409), while its gaps are usually too narrow, and its spin splittings have had only one test against measurement (Sakano et al., arXiv:1205.3005)."}, "notes": ["The bands, and so the gap, were made self-consistent with spin–orbit coupling, with no atom moved.", "The crystal has an inversion, which with time reversal keeps every level twofold, so no band's spins are split.", "Coordinates of k are in the reciprocal axes of the conventional cell.", "The remaining notes are on the crystal's structure and ground state.", "The gap in r²SCAN is typically 20 to 30% too narrow, by our tests."], "caution": "The crystal's structure or ground state is in some doubt; see the notes after the results.", "values": {"r²SCAN_gap_without_the_coupling_eV": 3.61, "r²SCAN_gap_with_the_coupling_eV": 3.62, "valence_top_at": "near k = (0.04, 0.44, −0.5)", "conduction_bottom_at": "Γ", "valence_spin_splitting_meV": 0, "valence_spin_splitting_coefficient_α_eV_Å": 0, "conduction_spin_splitting_meV": 0, "conduction_spin_splitting_coefficient_α_eV_Å": 0}, "structure": {"cell": {"a": 5.995, "b": 6.402, "c": 9.527, "alpha": 106.33, "beta": 97.66, "gamma": 116.88}, "sites": [["Hg", "2i", 0.1202, 0.4554, 0.2606], ["B", "2i", 0.0493, 0.2191, 0.8445], ["B", "2i", 0.2808, 0.0308, 0.7139], ["B", "2i", 0.3034, 0.3909, 0.6587], ["B", "2i", 0.4336, 0.1369, 0.2575], ["O", "2i", 0.1283, 0.0332, 0.8061], ["O", "2i", 0.1245, 0.3809, 0.7519], ["O", "2i", 0.2285, 0.8995, 0.1835], ["O", "2i", 0.3265, 0.8324, 0.6851], ["O", "2i", 0.3789, 0.2042, 0.6501], ["O", "2i", 0.4383, 0.3613, 0.2764], ["F", "2i", 0.1785, 0.3841, 1.001], ["F", "2i", 0.1771, 0.3508, 0.51]], "relaxed_in": "r²SCAN", "starting_structure": "a guess, made by putting other elements into another crystal's structure, and relaxing or resizing it with learned potentials"}, "ground_state": {"method": "r²SCAN", "program": "dft", "energy_above_hull_meV_per_atom": 0, "magnetic_order": "none"}, "notes_on_the_results": {"notes": ["Without the coupling, neither edge is a threefold level that lies clear of the other bands, so no split-off energy is given.", "The remaining notes are on the crystal's structure and ground state.", "The crystal's relaxation moved far from the starting structure."]}, "run_times": {"this_property": ["r²SCAN+SOC single point with band energies (26 atoms, 40 k-points, with a search for the band edges over many further k-points): 23 s on 16 vCPUs (Intel Xeon)."]}}